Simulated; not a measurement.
{"step": "H in the O vacancy + H on a nearby anion → the vacancy + H₂, in a cell of charge +2", "site": "a vacancy of O", "place": "0.7 Å into the monoclinic HfO₂ from interface 1, monoclinic HfO₂(001) under amorphous SiO₂", "stack": "monoclinic HfO₂(001) on amorphous SiO₂", "series": ["the reactions of one O vacancy (at O191, a vacancy of O) in a stack of monoclinic HfO₂(001) on amorphous SiO₂, by the reagent", "the step H in the O vacancy + H on a nearby anion → the vacancy + H₂, in a cell of charge +2, at the O vacancy of monoclinic HfO₂ in a stack of monoclinic HfO₂(001) on amorphous SiO₂, by its depth at interface 1, monoclinic HfO₂(001) under amorphous SiO₂"], "model": "The clean cell has 267 atoms and is 11.5 × 11.6 Å in the plane. It repeats 13 Å of monoclinic HfO₂ and 14 Å of amorphous SiO₂, with no vacuum. The periodic stack has 13 Å of monoclinic HfO₂(001), at its own lattice, and 14 Å of amorphous SiO₂, with two abrupt interfaces and no hydrogen. The glass was melted and quenched between the crystal's faces, with springs to keep the crystal whole, on the learned potential NEP89, and then annealed on the learned potential PET-MAD, while a restraint kept the layers from polarising along the normal. This one was chosen from 8 that r²SCAN relaxed, by their energies, gaps, built-in fields and odd coordinations. r²SCAN aged it by keeping whichever of 377 local disturbances lowered it, and relaxed its atoms and its period. It is one model of many possible local structures.", "method": "Plane-wave PAW DFT in our DFT code, with waves that fade out about a cutoff of 510 eV and end at 561, the one k-point (¼, ¼, ¼) and 0.01 eV of Gaussian smearing. A model of springs sketched routes for this step, with its possible partners and the sides from which they meet. A learned potential followed those, and proposed 4 routes. The meta-GGA r²SCAN took a single point at each one's top, and relaxed the ends of each, with all atoms free in a fixed lattice. It ran a climbing-image nudged elastic band of five inner images on 3 of them, and the one with about the lowest top is given, with a preference for the named bonds and for low ends. The screened hybrid HSE06 then relaxed that route's ends and band again. The values in the double range-separated hybrid HISS are single points on HSE06's structures. A charge's periodic images are removed by this study's own solution of Komsa and Pasquarello's model for layered dielectrics. A band edge is the bulk's in the same functional, lined up by the potential in its layer. Every functional's start, top and end were solved with a search for lower electronic states. This is one step at one site of one model, and another mechanism can be lower. The energies have no vibrations, tunnelling or temperature.", "known_errors": "Against 10 measured activation energies of H₂'s reaction with dangling bonds and of the H's loss, with zero-point terms, HSE06 was 0.35 eV off on average (16% of their size). That missed our marks, but beat predicting no change between like cases. The others' mean misses were: HISS 0.36 eV (17%), r²SCAN 0.39 eV (18%). At the Si and Ge of a channel, its barriers counted from H₂ in the gas were on average 0.33 eV too low (21%), and its energies to free an H atom 0.48 eV too high (18%). Some of the measured barriers count from H₂ dissolved in the oxide, which could move that first error by 0.1 eV (6%) either way. Those are all in Si, SiGe, SiC or SiO₂, and no other material's, passivant's or step's energy was checked. In 162 cases drawn at random, a wider search from another seed found a top over 0.1 eV lower in r²SCAN for 11, by up to 1.05 eV (65% of its barrier). In 124 cases, VASP's r²SCAN barrier on the same structures differed by 0.01 eV on average (0.9%).", "conventions": "The reaction energy is the end's less the start's. Each is this route's own local minimum, with the reactants or the products side by side, and their lowest form can lie well under it. Atoms keep their numbers in the clean stack, but for added ones and the site's own H, which follow those, and z runs across the layers. Each near atom is given in one periodic image, so a bond may cross the cell's edge. An IAO charge is an atom's charge in our DFT code's intrinsic atomic orbitals. This thin cell's gap is wider than the bulk's, so it can hold a carrier on atoms that it would leave in a thick layer.", "bonds_in_HSE06": {"broken": ["O124–H269"], "formed": ["H268–H269"]}, "barrier_eV": {"HSE06": 0.99, "HISS": 1.11, "r²SCAN": 0.9}, "reverse_barrier_eV": {"HSE06": 0.37, "HISS": 0.41, "r²SCAN": 0.37}, "reaction_energy_eV": {"HSE06": 0.62, "HISS": 0.7, "r²SCAN": 0.53}, "agreement_of_the_functionals": {"spread_of_the_barrier": "0.21 eV, or 21% of HSE06's barrier", "all_give_the_reaction_energy_one_sign": true}, "paths": {"HSE06": {"distance_along_it_angstrom": [0.0, 0.54, 1.04, 1.48, 1.98, 2.59, 3.09], "uncorrected_energy_eV": [0.0, 0.09, 0.4, 0.97, 0.77, 0.64, 0.59], "lengths_angstrom": {"Hf44–H268": [2.0, 2.02, 2.07, 2.18, 2.29, 2.36, 2.29], "Hf49–H268": [1.92, 1.94, 2.02, 2.08, 2.16, 2.18, 2.22], "O124–H269": [0.96, 0.96, 0.99, 1.37, 1.85, 2.21, 2.55], "H268–H269": [2.34, 1.92, 1.41, 0.91, 0.77, 0.76, 0.77]}}, "r²SCAN": {"distance_along_it_angstrom": [0.0, 0.52, 0.97, 1.5, 1.96, 2.5, 3.08], "uncorrected_energy_eV": [0.0, 0.08, 0.3, 0.88, 0.7, 0.57, 0.5], "lengths_angstrom": {"Hf44–H268": [2.0, 2.01, 2.05, 2.16, 2.26, 2.32, 2.28], "Hf49–H268": [1.92, 1.94, 1.99, 2.09, 2.16, 2.18, 2.22], "O124–H269": [0.96, 0.96, 0.98, 1.36, 1.83, 2.15, 2.53], "H268–H269": [2.33, 1.98, 1.52, 0.92, 0.78, 0.76, 0.76]}}}, "hydrogen's_vibrations_in_r²SCAN": {"moving_atoms_with_all_others_held": ["H268", "H269"], "harmonic_modes_per_cm": {"start": [542, 699, 832, 922, 1745, 3672], "top": ["690i", 656, 984, 1170, 1824, 2086], "end": [398, 548, 714, 842, 1244, 4008]}, "zero_point_energy_to_add_eV": {"barrier": {"H": -0.105, "D": -0.074}, "reverse_barrier": {"H": -0.064, "D": -0.045}, "reaction_energy": {"H": -0.041, "D": -0.029}}}, "rates": {"about": "Estimates as (kT/h) exp(−barrier/kT), with any zero-point term above, and with no entropy or tunnelling. They are for atoms that already lie as at that end, so the supply of a reactant isn't in them. A barrier under 0.15 eV has none, nor has a path with no top between its ends, or an end that is held or that lies over a dip. The isotope ratio is from the harmonic partition functions of the modes above. An error of 0.1 eV is a factor of 18 at 125 °C, and of 6 at 400 °C.", "forward at 125 °C": {"log10_per_second": {"HSE06": 1.7, "HISS": 0.2, "r²SCAN": 2.9}, "spread_in_decades": 2.7, "rate_over_that_with_D_for_every_moving_H": 2.9}, "forward at 400 °C": {"log10_per_second": {"HSE06": 6.5, "HISS": 5.6, "r²SCAN": 7.2}, "spread_in_decades": 1.6, "rate_over_that_with_D_for_every_moving_H": 2.1}, "reverse at 125 °C": {"log10_per_second": {"HSE06": 9.0, "HISS": 8.5, "r²SCAN": 9.0}, "spread_in_decades": 0.5, "rate_over_that_with_D_for_every_moving_H": 2.3}, "reverse at 400 °C": {"log10_per_second": {"HSE06": 10.9, "HISS": 10.6, "r²SCAN": 10.9}, "spread_in_decades": 0.3, "rate_over_that_with_D_for_every_moving_H": 2.0}}, "electrons_in_HSE06": {"gap of monoclinic HfO₂, eV": 5.68, "start": {"iao_charges": {"H268": -0.32, "H269": 0.36, "Hf44": 1.54, "Hf49": 1.58, "O124": -0.73}, "localised orbitals over the valence edge of monoclinic HfO₂": [{"eV": 5.36, "spin": "both", "filling": 0.0, "largest_shares": {"Hf44": 0.12, "Hf48": 0.05, "Hf49": 0.04, "Hf43": 0.03}}]}, "top": {"iao_charges": {"H268": -0.17, "H269": 0.23, "Hf44": 1.55, "Hf49": 1.57, "O124": -0.77}, "localised orbitals over the valence edge of monoclinic HfO₂": [{"eV": 5.16, "spin": "both", "filling": 0.0, "largest_shares": {"Hf44": 0.23, "Hf48": 0.08, "H268": 0.07, "H269": 0.06}}]}, "end": {"iao_charges": {"H268": 0.03, "H269": 0.08, "Hf44": 1.54, "Hf49": 1.55, "O124": -0.77}, "localised orbitals over the valence edge of monoclinic HfO₂": [{"eV": 5.26, "spin": "both", "filling": 0.0, "largest_shares": {"Hf44": 0.21, "Hf48": 0.1, "H268": 0.07, "H269": 0.06}}]}}, "ends_in_HSE06": {"start": [{"atom": "H268", "bonds_angstrom": {"Hf49": 1.923, "Hf44": 2.003}, "bond_angles_degrees": [148.5]}, {"atom": "H269", "bonds_angstrom": {"O124": 0.96}}, {"atom": "Hf44", "bonds_angstrom": {"H268": 2.003, "O121": 2.053, "O97": 2.074, "O118": 2.099, "O135": 2.144, "O104": 2.187, "O149": 2.216}}, {"atom": "Hf49", "bonds_angstrom": {"H268": 1.923, "O114": 1.996, "O141": 2.022, "O244": 2.089, "O124": 2.107, "O108": 2.27}}, {"atom": "O124", "bonds_angstrom": {"H269": 0.96, "Hf49": 2.107, "Hf45": 2.314, "Hf39": 2.426}, "bond_angles_degrees": [96.0, 97.2, 102.2, 104.1, 106.7, 144.4]}], "end": [{"atom": "H268", "bonds_angstrom": {"H269": 0.767, "Hf49": 2.224, "Hf44": 2.286}, "bond_angles_degrees": [82.1, 88.0, 133.2]}, {"atom": "H269", "bonds_angstrom": {"H268": 0.767}}, {"atom": "Hf44", "bonds_angstrom": {"O104": 2.036, "O121": 2.055, "O97": 2.056, "O118": 2.07, "O135": 2.11, "O149": 2.248, "H268": 2.286}}, {"atom": "Hf49", "bonds_angstrom": {"O124": 1.932, "O141": 2.011, "O114": 2.028, "O108": 2.081, "H268": 2.224, "O244": 2.24}}, {"atom": "O124", "bonds_angstrom": {"Hf49": 1.932, "Hf45": 2.258, "Hf39": 2.301}, "bond_angles_degrees": [96.3, 102.0, 145.9]}]}, "near_atoms_in_HSE06_angstrom": {"start": {"H269": [-0.57, -0.48, -0.92], "H268": [0.74, 0.81, 0.53], "O124": [-0.27, -1.27, -0.48], "Hf49": [1.66, -0.86, 0.27], "O97": [0.45, 1.42, -1.95], "O149": [-1.33, 1.8, 1.33], "O146": [-0.66, -0.49, 2.51], "Hf44": [0.07, 2.53, -0.24], "O106": [-2.53, -0.14, -1.52], "O249": [-2.79, -0.45, 0.99], "O114": [2.81, -0.08, -1.17], "Hf45": [-2.35, -2.11, 0.07], "O118": [-1.79, 2.28, -1.19], "Si161": [-1.45, 0.95, 2.71], "O244": [3.03, 0.28, 1.35], "Hf35": [-1.31, 0.87, -2.91], "O81": [-0.34, -0.98, -3.14], "O121": [2.07, 2.81, -0.6], "O141": [1.67, -2.59, 1.31], "O108": [1.98, -2.5, -1.26], "Hf39": [0.13, -2.79, -2.33], "O255": [-0.85, -3.37, 0.82], "O242": [1.56, 0.81, 3.33], "O98": [-1.83, -3.11, -1.76], "Si189": [2.83, 1.37, 2.56], "O248": [2.57, 2.89, 1.9], "O135": [0.31, 4.15, 1.14], "O104": [-0.2, 4.37, -1.39]}, "top, those over 0.1 Å from the start": {"H269": [0.0, 0.0, 0.0], "H268": [0.5, 0.63, 0.44], "Hf49": [1.71, -1.05, 0.2], "Hf44": [0.02, 2.63, -0.3], "O141": [1.74, -2.71, 1.33]}, "end, those over 0.1 Å from the start": {"H269": [0.4, 0.74, 0.86], "H268": [1.12, 0.98, 0.72], "O124": [-0.17, -1.34, -0.49], "Hf49": [1.64, -1.1, 0.13], "Hf44": [-0.01, 2.67, -0.33], "Hf45": [-2.26, -2.04, 0.03], "O141": [1.74, -2.72, 1.31], "O108": [2.06, -2.56, -1.28]}}, "other_routes_in_r²SCAN": ["Its top lies 0.04 eV under the given one's.", "Its top lies 0.04 eV over the given one's."], "run_times": ["r²SCAN relaxation in our DFT code (267 atoms): 128 s on 16 vCPUs (AMD EPYC).", "r²SCAN single point with a search for lower states in our DFT code (267 atoms): 174 s on 32 vCPUs (AMD EPYC).", "sketches of the reaction's routes from a model of springs: 3 s on 2 vCPUs (AMD EPYC).", "searches for saddles and their ends with a learned potential, and not DFT (268 atoms): 35 s on one shared H100.", "r²SCAN single point in our DFT code, 4 runs (268 atoms): 84 to 169 s each on 16 vCPUs (AMD EPYC, Intel Xeon).", "r²SCAN relaxation of a reaction's end in our DFT code, 8 runs (268 atoms): 133 to 233 s each on 16 vCPUs (AMD EPYC, Intel Xeon).", "r²SCAN elastic band in our DFT code, 3 runs (268 atoms): 786 to 3,501 s each on 32 vCPUs (Intel Xeon).", "r²SCAN single point with a search for lower states in our DFT code, 3 runs (268 atoms): 19 s each on one H100.", "HSE06 relaxation in our DFT code (267 atoms): 445 s on 32 vCPUs (AMD EPYC).", "HSE06 single point with a search for lower states in our DFT code (267 atoms): 61 s on one H200.", "HSE06 relaxation of a reaction's end in our DFT code, 2 runs (268 atoms): 666 to 704 s each on 32 vCPUs (AMD EPYC 9755, Intel Xeon).", "HSE06 elastic band in our DFT code (268 atoms): 4,679 s on 60 vCPUs (Intel Xeon).", "HSE06 single point with a search for lower states in our DFT code, 3 runs (268 atoms): 1,348 to 2,643 s each on 32 vCPUs (AMD EPYC, Intel Xeon).", "HISS single point with a search for lower states in our DFT code, 3 runs (268 atoms): 1,500 to 3,766 s each on 32 vCPUs (AMD EPYC, Intel Xeon).", "HISS single point with a search for lower states in our DFT code (267 atoms): 89 s on one H200.", "r²SCAN displacements of hydrogen in our DFT code, 3 runs (268 atoms): 593 to 1,349 s each on 16 vCPUs (AMD EPYC, Intel Xeon Platinum 8488C)."]}